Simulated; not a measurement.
{"formula": "CsTl2InF6", "space_group": "R-3m", "property": "electric field gradients and quadrupole couplings", "method": {"name": "r²SCAN", "program": "dft", "known_error": "In our tests on 74 crystals, 83 quadrupole couplings of various elements lay typically 10% from the measured ones, and within 25% four times in five, though small ones can be far off."}, "notes": ["The gradients are for atoms at rest. Vzz is the tensor's principal value of largest size. A coupling is the size of eQVzz/h, for the isotope's tabulated quadrupole moment Q (Stone, IAEA, INDC(NDS)-0833, 2021).", "Spin–orbit coupling is left out, which can move the gradients at and beside Tl and In. In our tests it moved some heavy elements' by next to nothing, and Bi's in Bi₂Se₃ by over half.", "We haven't compared a gradient at Tl with measurement, so the known error doesn't cover it.", "The remaining notes are on the crystal's structure and ground state.", "Without spin–orbit coupling, the gap in r²SCAN of a halide of Tl or Pb is typically about 10% too narrow.", "With spin–orbit coupling a gap in r²SCAN is usually too narrow, so it needn't be nearer the real one than the gap without."], "structure": {"cell": {"a": 6.25, "c": 20.644}, "sites": [["Cs", "3a", 0, 0, 0], ["Tl", "6c", 0, 0, 0.204], ["In", "3b", 0, 0, 0.5], ["F", "18h", 0.1626, 0.8374, 0.5542]], "relaxed_in": "r²SCAN", "starting_structure": "a calculated one from the Alexandria database"}, "values": {"sites": {"Cs": {"Vzz_1e21_V_per_m2": -16.1, "asymmetry": 0.0, "isotope": "133Cs", "quadrupole_coupling_size_MHz": 1.34, "highest_NQR_line_MHz": 0.286}, "Tl": {"Vzz_1e21_V_per_m2": -6.48, "asymmetry": 0.0}, "In": {"Vzz_1e21_V_per_m2": 4.51, "asymmetry": 0.0, "Vzz_axis": "along c", "isotope": "115In", "quadrupole_coupling_size_MHz": 84.3, "highest_NQR_line_MHz": 14.0}, "F": {"Vzz_1e21_V_per_m2": 6.0, "asymmetry": 0.21}}}, "ground_state": {"method": "r²SCAN", "program": "dft", "energy_above_hull_meV_per_atom": 14, "magnetic_order": "none"}, "notes_on_the_results": {"notes": ["By Löwdin's projections, In's p orbital along the axis of Vzz holds 0.31 electrons, and the two across it 0.37 each on average. These counts move charge from anions to cations, so they compare only between sites with like neighbours, and to about 0.03 electron. In our tests an imbalance of under 0.2 electron followed the gradient poorly."]}, "run_times": {"this_property": ["r²SCAN single point with electric field gradients (10 atoms, 196 k-points): 13 s on 4 vCPUs (Intel Xeon).", "r²SCAN single point (10 atoms, 196 k-points): 15 s on 4 vCPUs (Intel Xeon).", "Together these used 1.9 vCPU-minutes."]}}